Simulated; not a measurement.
{"formula": "Mn5Fe2", "space_group": "C2/c", "property": "relaxed structure and formation energy", "method": {"name": "r²SCAN", "program": "dft", "known_error": "On magnetic metals in our tests, it missed measured formation enthalpies by 0.08 eV per atom and volumes by 2% on average. Its competing phases and elements may have used one too. Put on one zero, their energies agreed within 0.13 meV per atom in nine of ten, but about one magnetic run in fifty ended in another state."}, "notes": ["A learned potential took the relaxation's first steps, and DFT finished it. No distortion of lower symmetry was looked for, except any that an order of spins or orbitals brings, so the crystal may be unstable against one.", "The hull is built from a list of measured and predicted phases of these elements, in the same method. Most of those were relaxed by a learned potential and then loosely by DFT, which in a few left the potential's cell as it was.", "In our tests the cohesive energies of 22 transition metals missed by 0.4 eV per atom on average, and a compound carries its elements' errors in proportion.", "The states at the Fermi level are averaged over about 0.1 eV.", "A label such as Mn1 counts that element's sites, in the structure's order.", "The formation energy is relative to antiferromagnetic δ-Mn (lower in r²SCAN than its usual form) and ferromagnetic bcc Fe.", "r²SCAN puts the magnetic metals Cr, Fe and Co too low in energy beside many of their compounds, so one that has been made can seem unstable, most of all where that element is among its competing phases. In our tests, the formation energies of CoSb, Co₂P, Zr₂Co, HfCo₂, FeGe, FeSi and Cr₃Si lay about 0.1 to 0.2 eV per atom above measured ones, but those of Pt's alloys with Cr or Fe (CrPt₃, FePt, FePt₃ and Fe₃Pt) lay about as far below.", "r²SCAN can give a metal moments that are too large, or that the real one lacks, and can choose the wrong order.", "r²SCAN's large moments on Mn made several metals' volumes over 5% too large in our tests."], "structure": {"cell": {"a": 11.567, "b": 4.813, "c": 6.697, "beta": 90.88}, "sites": [["Mn", "4e", 0, 0.1538, 0.25], ["Mn", "8f", 0.1365, 0.1423, 0.9617], ["Mn", "8f", 0.2176, 0.3596, 0.3258], ["Fe", "8f", 0.0666, 0.3702, 0.6091]], "relaxed_in": "r²SCAN", "before_relaxation": {"source": "a calculated one from the Alexandria database", "space_group": "C2/c", "cell": {"a": 10.88, "b": 4.289, "c": 6.342, "beta": 94.36}, "sites": [["Mn", "4e", 0, 0.1655, 0.25], ["Mn", "8f", 0.1398, 0.167, 0.9612], ["Mn", "8f", 0.2168, 0.3332, 0.3242], ["Fe", "8f", 0.0713, 0.3337, 0.6075]]}}, "values": {"formation_energy_eV_per_atom": 0.081, "energy_above_hull_meV_per_atom": 81, "cohesive_energy_eV_per_atom": 3.56, "band_gap_eV": 0.0, "states_at_fermi_level_per_eV_per_atom": 0.54, "unenhanced_sommerfeld_coefficient_mJ_per_K2_per_mol_of_atoms": 1.28, "density_g_per_cm3": 6.88, "volume_Å3_per_atom": 13.31, "magnetic_order": "antiferromagnetic", "kind_of_order_is_decided_in_this_method": true, "net_moment_μB_per_formula_unit": 0.0, "dimensions_of_bonding": 3, "is_polar": false, "nearest_neighbours_Å": {"Fe–Fe": 2.45, "Mn–Mn": 2.51}, "neighbours": {"Mn1": "6 Mn (2 at 2.51, 2 at 2.54 and 2 at 2.75 Å) and 6 Fe (2 at 2.60, 2 at 2.72 and 2 at 2.80 Å) [anticuboctahedron]", "Mn2": "8 Mn at 2.51 to 2.86 Å and 4 Fe at 2.63 to 2.78 Å [anticuboctahedron]", "Mn3": "9 Mn at 2.58 to 2.80 Å and 3 Fe (2 at 2.60 and 1 at 2.76 Å) [anticuboctahedron]", "Fe": "2 Fe at 2.45 Å and 10 Mn at 2.60 to 2.80 Å [anticuboctahedron]"}, "lowest_mixture_of_other_formulas": [{"formula": "Mn", "share_of_atoms": 0.714}, {"formula": "Fe", "share_of_atoms": 0.286}], "energy_above_that_mixture_meV_per_atom": 81}, "notes_on_the_results": {"notes": ["Another structure of this formula, one from Alexandria in space group C2/m, lies 1 meV per atom below the crystal, which counts as a tie, and has nearly the same volume."]}, "run_times": {"relaxation_and_ground_state": ["The learned potential PET-OMat, first guess at the structure, which DFT may not use (14 atoms): 7 s on 4 vCPUs (Intel Xeon).", "r²SCAN single point, with its SCF unconverged, 4 runs (14 atoms, spin-polarised): from 6.3 min (72 k-points) to 9.1 min (300 k-points, light settings) on 4 vCPUs, summing to 30 min.", "r²SCAN single point, 2 runs (14 atoms, spin-polarised): 68 s (72 k-points) and 5.4 min (300 k-points, light settings) on one H100 GPU.", "r²SCAN single point, 2 runs (14 atoms, 300 k-points, spin-polarised, light settings): 2.0 to 2.5 min each on 32 vCPUs (AMD EPYC).", "r²SCAN relaxation, 3 runs (14 atoms, spin-polarised): from 98 s (240 k-points, 7 steps) to 16 min (288 k-points, 10 steps) on 4 vCPUs, summing to 20 min.", "r²SCAN relaxation, 8 runs (spin-polarised): from 19 s (14 atoms, 216 k-points, 3 steps) to 3.4 min (28 atoms, 120 k-points, 8 steps) on 16 vCPUs, summing to 12 min.", "r²SCAN relaxation (28 atoms, 120 k-points, spin-polarised, 8 steps): 5 s on one H100 GPU.", "r²SCAN single point, 72 runs (spin-polarised): from 23 s to 6.9 min (both of those: 14 atoms, 240 k-points, light settings) on 4 vCPUs, summing to 2.2 h.", "r²SCAN single point, 8 runs (spin-polarised): from 3 s (28 atoms, 120 k-points, light settings) to 4 s (14 atoms, 240 k-points, light settings) on one H100 GPU, summing to 29 s.", "r²SCAN single point, 6 runs (spin-polarised, light settings): from 16 s (28 atoms, 120 k-points) to 89 s (14 atoms, 240 k-points) on 16 vCPUs, summing to 4.2 min.", "r²SCAN single point with band energies (28 atoms, 252 k-points, bands at 184 k-points, spin-polarised): 6 s on one H100 GPU.", "Together these used 19 vCPU-hours and 7.2 min of an H100."]}}